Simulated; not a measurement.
{"formula": "Cu3Sn", "space_group": "Fm-3m", "property": "barrier to an atom's migration", "of": {"atom": "Cu", "mechanism": "interstitial", "path": "the easiest"}, "method": {"name": "a search for hops in the learned potential PET-MAD, which gave no path to be calculated in r²SCAN", "program": "UPET 0.3.1 and ASE 3.30", "known_error": "For self-interstitials in our tests, plain r²SCAN was within 0.06 eV of the measured barrier in four pure metals, and 0.8 eV above it in platinum."}, "notes": ["Within one search, any second potential only recalculates the energies, with no atom moved, and its figures aren't given here.", "The values leave out spin–orbit coupling.", "The remaining notes are on the crystal's structure and ground state.", "r²SCAN puts grey tin, the reference for Sn, about 0.1 eV per atom too far below white tin, the metal (against the real difference in Mehl et al., arXiv:2010.07168). So a metal's formation energy can be about 0.1 eV too high for each Sn atom, as our fit to measured intermetallics also finds, with a wide scatter. That changes its energy above the hull only where elemental Sn is a competing phase."], "caution": "The crystal's structure or ground state is in some doubt; see the notes after the results.", "values": {"barrier_eV": null}, "structure": {"cell": {"a": 6.082}, "sites": [["Cu", "4a", 0, 0, 0], ["Cu", "8c", 0.25, 0.25, 0.25], ["Sn", "4b", 0.5, 0.5, 0.5]], "relaxed_in": "r²SCAN", "starting_structure": "a calculated one from the Materials Project"}, "ground_state": {"method": "r²SCAN", "program": "dft", "energy_above_hull_meV_per_atom": 89, "magnetic_order": "none"}, "notes_on_the_results": {"notes": ["No barrier is given, since the perfect crystal is unstable in the learned potential PET-MAD: relaxed from small random shifts, its atoms end up to 0.4 Å from their sites, and its energy falls by 20 meV per atom, which is too far for the search to follow hops between those sites. That rests on structures that the potential relaxed and DFT didn't.", "The remaining notes are on the crystal's structure and ground state.", "Another structure of this formula, one from the Materials Project in space group P6_3/mmc, lies 62 meV per atom below the crystal."]}, "run_times": {"this_property": ["The learned potential PET-MAD, relaxations and nudged elastic bands for an interstitial's hops, unfinished (65 atoms): 38 s on 16 vCPUs (AMD EPYC)."]}}